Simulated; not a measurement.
{"material": "Cu(111) on YF₃(001) (β-YF₃ structure)", "family": "metal films on oxides and halides", "design": {"metal": "Cu(111)", "substrate": "YF3(001)"}, "interface": "Cu(111) on YF₃(001) (β-YF₃ structure)", "metal_structure": "fcc", "model": "A clean film on a clean face, at 0 K. It is strained to a common cell with at least six of its atoms to a layer, and never to a smaller one or a multiple of that, even where the two lattices match, so it usually meets the face at many different sites. The work of adhesion is the work to part them, or twice the metal's surface energy if that is less. The contact angle follows from it by the Young–Dupré equation.", "method": "r²SCAN+rVV10 with PAW at 450 eV, in the DFT code. The learned potential PET-MAD searched for the face's reconstruction and the film's placing, and DFT relaxed the lowest that it found, with the ceramic's lower half held and the film's outer layers rigid. There is no dipole correction. Each material's crystal and surface energy, and an insulator's band edges, were calculated once beforehand, and aren't among this design's timed runs.", "check_against_measurements": {"summary": "The work of adhesion was compared with published wetting, mostly read at second hand (Harding 1970, Ogino 1973, Li 1992, Gladkikh 2015, and others). Nearly all is of liquid drops, whose works were divided by 0.78, the median ratio of the liquids' measured tensions to the calculated surface energies. On 46 pairs, changes were 0.73 J/m² off, against 0.84 for predicting none, but changes of substrate alone were no better than predicting none, and Fe, Co and Ni on silica came out about 1 J/m² too low. So the least change is supported only for a change of metal. A single contact angle, fitted to all pairs, does better, at 0.60. Pairs that reacted in the laboratory were left out, though some are allowed here, such as Ti on MgO. The angle was not scored, and the height and the barrier are unchecked. Three pairs that were found later, on Y₂O₃ and BaTiO₃, were missed by 0.4 to 0.6 J/m², and leave those figures nearly as they are. Only 16 of the listed crystals were compared, so the rest are unchecked, as are films of Sb, Bi and compounds.", "properties": {"work of adhesion": {"bar": "missed, with an error in a change of 0.73 J/m² where at most 0.45 was allowed, and 73% of signs right where 80% were needed", "least_change_taken_as_resolved": "0.8 J/m²"}}, "failed": {"a work of adhesion's change between two substrates": "an error in a change of 0.68 J/m², against a bar of 0.45 and 0.60 for predicting no change"}}, "known_limit": "The work to part is the strained film's, while the metal's surface energy is the unstrained one. The contact angle, the cap on the work of adhesion and any interface energy therefore mix the two, and may be biased where the strain changes the film's area by over 5%, as it does in this cell. The size of that bias wasn't calculated.", "work_of_adhesion_J_per_m2": 0.62, "work_to_part_J_per_m2": 0.62, "work_to_part_before_sides_relax_J_per_m2": 0.88, "work_to_part_by_PET_MAD_J_per_m2": 0.52, "given_back_as_sides_relax_J_per_m2": {"film": 0.04, "ceramic": 0.22}, "contact_angle_degrees": 132, "metal_surface_energy_J_per_m2": 1.85, "ceramic_surface_energy_mean_of_both_faces_J_per_m2": 1.05, "first_layer_above_highest_ceramic_atom_angstrom": 1.99, "first_layer_to_nearest_ceramic_atom": {"Cu–F": {"least_angstrom": 2.17, "mean_angstrom": 2.79, "film_atoms": 15, "film_atoms_near_the_least": 6, "near_means_within_angstrom": 0.35}, "Cu–Y": {"least_angstrom": 3.0, "mean_angstrom": 3.47, "film_atoms": 15, "film_atoms_near_the_least": 8, "near_means_within_angstrom": 0.35}}, "in_the_top_angstrom_of_a_cell_of_the_bare_face": "3 F and 1 Y", "area_angstrom2": 87.0, "film_principal_strains": [0.0454, 0.0111], "angle_as_laid_between_film_shortest_in_plane_bond_and_face_shortest_repeat_degrees": 0.0, "k_mesh": [3, 3, 1], "electron_barrier_with_HSE06_edges_eV": 4.18, "ceramic_HSE06_gap_on_its_mesh_eV": 10.32, "barrier_range_over_the_middle_atoms_eV": 0.95, "barrier_definition": "The bulk's HSE06 conduction edge, lined up on the electrostatic potential at the slab's middle atoms, less the slab's r²SCAN+rVV10 Fermi level. The range is the span of those atoms' line-ups. That span is between single sites of a thin, relaxed slab, and isn't the mean's error. In 173 test designs the innermost atoms alone moved the mean by at most about 0.25 eV.", "bulk_HSE06_and_r2SCAN_edges_seconds_on_16_CPUs": 31, "crystals": ["YF₃ is indexed in Pnma, with a = 6.364 Å, b = 6.838 Å, c = 4.347 Å, as DFT relaxed it. It started from the Crystallography Open Database's entry 4124705, which PET-MAD relaxed first."], "structure_relaxed_by_PET_MAD": {"cell_angstrom": [[6.364, 6.838, 0.0], [-6.364, 6.838, 0.0], [0.0, 0.0, 27.39]], "elements": ["F", "F", "F", "F", "F", "F", "Y", "Y", "Y", "Y", "F", "F", "F", "F", "F", "F", "F", "F", "F", "F", "F", "F", "Y", "Y", "Y", "Y", "F", "F", "F", "F", "F", "F", "F", "F", "F", "F", "F", "F", "Y", "Y", "Y", "Y", "F", "F", "F", "F", "F", "F", "F", "F", "F", "F", "F", "F", "Y", "Y", "Y", "Y", "F", "F", "F", "F", "F", "F", "Cu", "Cu", "Cu", "Cu", "Cu", "Cu", "Cu", "Cu", "Cu", "Cu", "Cu", "Cu", "Cu", "Cu", "Cu", "Cu", "Cu", "Cu", "Cu", "Cu", "Cu", "Cu", "Cu", "Cu", "Cu", "Cu", "Cu", "Cu", "Cu", "Cu", "Cu", "Cu", "Cu", "Cu", "Cu", "Cu", "Cu", "Cu", "Cu", "Cu", "Cu", "Cu", "Cu", "Cu", "Cu", "Cu", "Cu", "Cu", "Cu", "Cu", "Cu", "Cu", "Cu", "Cu", "Cu", "Cu", "Cu", "Cu", "Cu", "Cu"], "positions_angstrom": [[2.521, 3.184, 5.501], [2.521, 10.023, 5.501], [-3.842, 7.071, 5.5], [2.522, 7.071, 5.5], [0.271, 5.128, 6.167], [0.271, 11.967, 6.167], [-2.383, 8.547, 6.3], [3.981, 8.547, 6.3], [2.376, 5.128, 6.665], [-3.988, 5.128, 6.665], [-0.283, 8.548, 6.825], [-0.283, 1.709, 6.825], [-2.026, 10.697, 6.897], [-2.026, 3.858, 6.897], [4.338, 6.398, 6.897], [-2.026, 6.398, 6.897], [1.156, 3.779, 8.04], [1.156, 10.618, 8.04], [1.156, 6.478, 8.039], [-5.208, 6.478, 8.039], [-3.347, 8.548, 8.199], [3.018, 8.548, 8.199], [-0.738, 11.967, 8.245], [-0.738, 5.129, 8.245], [0.832, 1.71, 8.853], [0.832, 8.548, 8.853], [3.321, 5.129, 8.955], [-3.043, 5.129, 8.955], [-1.056, 9.826, 9.094], [-1.056, 2.987, 9.094], [-1.056, 7.271, 9.094], [5.308, 7.271, 9.094], [2.172, 2.98, 10.267], [2.16, 9.82, 10.269], [-4.204, 7.268, 10.269], [2.173, 7.27, 10.266], [0.222, 5.122, 10.434], [0.217, 11.963, 10.43], [-2.323, 8.541, 10.553], [4.041, 8.545, 10.553], [2.452, 5.124, 11.022], [-3.953, 5.124, 10.981], [-0.113, 8.536, 11.156], [-0.113, 1.716, 11.156], [-2.047, 10.675, 11.356], [-2.09, 3.85, 11.418], [4.319, 6.409, 11.355], [-2.086, 6.393, 11.413], [1.283, 3.864, 12.526], [1.269, 10.719, 12.545], [1.282, 6.38, 12.522], [-5.096, 6.36, 12.544], [-3.315, 8.533, 12.542], [3.047, 8.544, 12.543], [-0.734, 11.958, 12.694], [-0.678, 5.117, 12.676], [0.966, 1.684, 13.092], [0.964, 8.552, 13.093], [3.629, 5.117, 13.575], [-2.488, 5.115, 13.884], [-0.809, 9.896, 13.647], [-0.714, 3.054, 13.671], [-0.717, 7.178, 13.668], [5.556, 7.18, 13.643], [3.462, 14.266, 15.813], [2.191, 11.922, 15.806], [7.365, 16.457, 15.911], [6.061, 14.173, 15.796], [2.213, 16.455, 15.827], [1.006, 14.207, 15.898], [-0.271, 11.911, 15.923], [4.82, 16.506, 15.738], [0.964, 18.754, 15.854], [-0.314, 16.512, 15.803], [-1.548, 14.189, 15.742], [3.491, 18.767, 15.655], [4.717, 11.929, 15.821], [-2.906, 16.424, 15.82], [2.225, 21.055, 15.828], [4.79, 15.017, 17.78], [3.505, 12.741, 17.812], [2.258, 10.455, 17.841], [7.319, 14.954, 17.845], [3.531, 17.309, 17.756], [2.255, 15.015, 17.859], [0.976, 12.713, 17.861], [6.04, 17.252, 17.851], [2.262, 19.532, 17.801], [0.958, 17.266, 17.829], [-0.326, 15.009, 17.813], [4.758, 19.572, 17.787], [-0.33, 19.547, 17.806], [-1.588, 17.282, 17.807], [-2.831, 14.982, 17.805], [6.06, 15.797, 19.834], [4.787, 13.517, 19.834], [3.514, 11.238, 19.834], [2.241, 8.958, 19.834], [4.787, 18.076, 19.834], [3.514, 15.797, 19.834], [2.241, 13.517, 19.834], [0.968, 11.238, 19.834], [3.514, 20.356, 19.834], [2.241, 18.076, 19.834], [0.968, 15.797, 19.834], [-0.305, 13.517, 19.834], [0.968, 20.356, 19.834], [-0.305, 18.076, 19.834], [-1.578, 15.797, 19.834], [3.514, 14.277, 21.89], [2.241, 11.998, 21.89], [7.332, 16.556, 21.89], [6.06, 14.277, 21.89], [2.241, 16.556, 21.89], [0.968, 14.277, 21.89], [-0.305, 11.998, 21.89], [4.787, 16.556, 21.89], [0.968, 18.836, 21.89], [-0.305, 16.556, 21.89], [-1.578, 14.277, 21.89], [3.514, 18.836, 21.89], [4.787, 11.998, 21.89], [-2.85, 16.556, 21.89], [2.241, 21.115, 21.89]]}, "structure_relaxed_by_DFT": {"cell_angstrom": [[6.364, 6.838, 0.0], [-6.364, 6.838, 0.0], [0.0, 0.0, 27.39]], "elements": ["F", "F", "F", "F", "F", "F", "Y", "Y", "Y", "Y", "F", "F", "F", "F", "F", "F", "F", "F", "F", "F", "F", "F", "Y", "Y", "Y", "Y", "F", "F", "F", "F", "F", "F", "F", "F", "F", "F", "F", "F", "Y", "Y", "Y", "Y", "F", "F", "F", "F", "F", "F", "F", "F", "F", "F", "F", "F", "Y", "Y", "Y", "Y", "F", "F", "F", "F", "F", "F", "Cu", "Cu", "Cu", "Cu", "Cu", "Cu", "Cu", "Cu", "Cu", "Cu", "Cu", "Cu", "Cu", "Cu", "Cu", "Cu", "Cu", "Cu", "Cu", "Cu", "Cu", "Cu", "Cu", "Cu", "Cu", "Cu", "Cu", "Cu", "Cu", "Cu", "Cu", "Cu", "Cu", "Cu", "Cu", "Cu", "Cu", "Cu", "Cu", "Cu", "Cu", "Cu", "Cu", "Cu", "Cu", "Cu", "Cu", "Cu", "Cu", "Cu", "Cu", "Cu", "Cu", "Cu", "Cu", "Cu", "Cu", "Cu", "Cu", "Cu"], "positions_angstrom": [[2.521, 3.184, 5.501], [2.521, 10.023, 5.501], [-3.842, 7.071, 5.5], [2.522, 7.071, 5.5], [0.271, 5.128, 6.167], [0.271, 11.967, 6.167], [-2.383, 8.547, 6.3], [3.981, 8.547, 6.3], [2.376, 5.128, 6.665], [-3.988, 5.128, 6.665], [-0.283, 8.548, 6.825], [-0.283, 1.709, 6.825], [-2.026, 10.697, 6.897], [-2.026, 3.858, 6.897], [4.338, 6.398, 6.897], [-2.026, 6.398, 6.897], [1.156, 3.779, 8.04], [1.156, 10.618, 8.04], [1.156, 6.478, 8.039], [-5.208, 6.478, 8.039], [-3.347, 8.548, 8.199], [3.018, 8.548, 8.199], [-0.738, 11.967, 8.245], [-0.738, 5.129, 8.245], [0.832, 1.71, 8.853], [0.832, 8.548, 8.853], [3.321, 5.129, 8.955], [-3.043, 5.129, 8.955], [-1.056, 9.826, 9.094], [-1.056, 2.987, 9.094], [-1.056, 7.271, 9.094], [5.308, 7.271, 9.094], [2.181, 2.988, 10.252], [2.168, 9.823, 10.249], [-4.196, 7.268, 10.248], [2.181, 7.265, 10.252], [0.241, 5.126, 10.406], [0.236, 11.965, 10.394], [-2.322, 8.546, 10.56], [4.043, 8.544, 10.56], [2.478, 5.126, 11.074], [-3.944, 5.126, 11.003], [-0.098, 8.537, 11.12], [-0.098, 1.714, 11.12], [-2.021, 10.676, 11.315], [-2.084, 3.852, 11.389], [4.344, 6.412, 11.317], [-2.082, 6.396, 11.389], [1.265, 3.86, 12.503], [1.269, 10.72, 12.516], [1.267, 6.386, 12.504], [-5.093, 6.365, 12.516], [-3.336, 8.547, 12.509], [3.028, 8.539, 12.509], [-0.737, 11.96, 12.707], [-0.681, 5.12, 12.678], [0.947, 1.686, 13.096], [0.945, 8.558, 13.096], [3.57, 5.12, 13.437], [-2.506, 5.118, 13.81], [-0.83, 9.887, 13.569], [-0.746, 3.042, 13.611], [-0.744, 7.193, 13.613], [5.54, 7.189, 13.572], [3.457, 14.267, 15.811], [2.178, 11.924, 15.8], [7.352, 16.467, 15.896], [6.057, 14.182, 15.79], [2.207, 16.464, 15.82], [0.99, 14.21, 15.888], [-0.286, 11.922, 15.9], [4.802, 16.518, 15.737], [0.956, 18.756, 15.835], [-0.317, 16.521, 15.792], [-1.57, 14.199, 15.747], [3.487, 18.778, 15.627], [4.721, 11.937, 15.802], [-2.908, 16.443, 15.814], [2.215, 21.061, 15.817], [4.783, 15.02, 17.766], [3.499, 12.741, 17.791], [2.25, 10.462, 17.825], [7.312, 14.966, 17.827], [3.52, 17.313, 17.742], [2.246, 15.016, 17.843], [0.966, 12.72, 17.842], [6.039, 17.258, 17.83], [2.252, 19.54, 17.78], [0.955, 17.273, 17.815], [-0.331, 15.013, 17.798], [4.752, 19.569, 17.769], [-0.334, 19.548, 17.789], [-1.596, 17.284, 17.785], [-2.842, 14.986, 17.793], [6.055, 15.793, 19.809], [4.783, 13.514, 19.809], [3.51, 11.234, 19.809], [2.237, 8.954, 19.809], [4.783, 18.072, 19.809], [3.51, 15.793, 19.809], [2.237, 13.514, 19.809], [0.964, 11.234, 19.809], [3.51, 20.352, 19.809], [2.237, 18.072, 19.809], [0.964, 15.793, 19.809], [-0.309, 13.514, 19.809], [0.964, 20.352, 19.809], [-0.309, 18.072, 19.809], [-1.582, 15.793, 19.809], [3.51, 14.273, 21.865], [2.237, 11.994, 21.865], [7.328, 16.553, 21.865], [6.055, 14.273, 21.865], [2.237, 16.553, 21.865], [0.964, 14.273, 21.865], [-0.309, 11.994, 21.865], [4.783, 16.553, 21.865], [0.964, 18.832, 21.865], [-0.309, 16.553, 21.865], [-1.582, 14.273, 21.865], [3.51, 18.832, 21.865], [4.783, 11.994, 21.865], [-2.855, 16.553, 21.865], [2.237, 21.112, 21.865]]}, "run_times": ["search of a film's placings with PET-MAD (124 atoms): 95 s on 16 vCPUs (AMD EPYC).", "r²SCAN+rVV10 relaxation of a slab, 5 runs (60 to 124 atoms): 59 to 459 s each on 16 vCPUs (AMD EPYC).", "r²SCAN+rVV10 levels of a slab (124 atoms): 96 s on 16 vCPUs (AMD EPYC)."]}